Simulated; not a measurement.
{"formula": "Rb2CdVCl6", "space_group": "Fm-3m", "property": "relaxed structure and formation energy", "method": {"name": "r²SCAN+U+rVV10 (U = 1 eV on V)", "program": "dft", "known_error": "On oxides and halides with a U in our tests, it missed measured formation enthalpies by 0.03 eV per atom and volumes by 2% on average. Its competing phases and elements may have used any of our builds. Put on one zero, their energies agreed within 0.13 meV per atom in nine of ten, but about one magnetic run in fifty ended in another state."}, "notes": ["A learned potential took the relaxation's first steps, and DFT finished it. No distortion of lower symmetry was looked for, except any that an order of spins or orbitals brings, so the crystal may be unstable against one.", "The hull is built from a list of measured and predicted phases of these elements, in the same method. Most of those were relaxed by a learned potential and then loosely by DFT, which in a few left the potential's cell as it was.", "The energies of the metals with a U, and of O₂, F₂ and Cl₂, each have a shift that is fitted to measured formation enthalpies.", "The formation energy is relative to bcc Rb, hcp Cd, V's fitted energy and Cl₂'s fitted energy.", "Our list of phases has no other structure of this formula, so none was compared.", "Its gap is called direct or indirect in the zone of the magnetic cell, which is twice as large as the crystal's primitive cell and folds its bands.", "In our tests on five chlorides and bromides, the gap in r²SCAN with a U was up to 1.5 eV too narrow.", "r²SCAN+U+rVV10 can choose the wrong magnetic order, or give one to a crystal that really has none."], "values": {"formation_energy_eV_per_atom": -1.813, "energy_above_hull_meV_per_atom": 33, "band_gap_eV": 2.04, "gap_is_direct": true, "least_direct_gap_eV": 2.04, "density_g_per_cm3": 3.48, "volume_Å3_per_atom": 26.11, "magnetic_order": "antiferromagnetic", "kind_of_order_is_decided_in_this_method": true, "net_moment_μB_per_formula_unit": 0.0, "dimensions_of_bonding": 3, "is_polar": false, "nearest_neighbours_Å": {"V–Cl": 2.48, "Cd–Cl": 2.59, "Rb–Cl": 3.59}, "neighbours": {"Rb": "12 Cl at 3.59 Å [RbCl₁₂ cuboctahedron]", "Cd": "6 Cl at 2.59 Å [CdCl₆ octahedron]", "V": "6 Cl at 2.48 Å [VCl₆ octahedron]", "Cl": "1 V at 2.48 Å, 1 Cd at 2.59 Å (V–Cl–Cd 180°) and 4 Rb at 3.59 Å"}, "lowest_mixture_of_other_formulas": [{"formula": "RbCdCl3", "space_group": "Pnma", "share_of_atoms": 0.5, "formation_energy_eV_per_atom": -1.762, "structure_is_from": "the Materials Project"}, {"formula": "RbVCl3", "space_group": "P6_3/mmc", "share_of_atoms": 0.5, "formation_energy_eV_per_atom": -1.929, "structure_is_from": "the Materials Project"}], "energy_above_that_mixture_meV_per_atom": 33}, "structure": {"cell": {"a": 10.146}, "sites": [["Rb", "8c", 0.25, 0.25, 0.25], ["Cd", "4a", 0, 0, 0], ["V", "4b", 0.5, 0.5, 0.5], ["Cl", "24e", 0.2552, 0, 0]], "relaxed_in": "r²SCAN+U+rVV10 (U = 1 eV on V)", "before_relaxation": {"source": "a calculated one from the Alexandria database", "space_group": "Fm-3m", "cell": {"a": 10.287}, "sites": [["Rb", "8c", 0.25, 0.25, 0.25], ["Cd", "4a", 0, 0, 0], ["V", "4b", 0.5, 0.5, 0.5], ["Cl", "24e", 0.257, 0, 0]]}}, "notes_on_the_results": {"notes": ["Through its 6 Cl, Cd shares corners with 6 V. Through its 6 Cl, V shares corners with 6 Cd. That count leaves out Rb.", "The spins lie 7.2 Å or more apart and hardly couple, so they would be paramagnetic at all but the lowest temperatures.", "Occupations of the d shells' natural orbitals, out of 1 for each spin, with U = 1 eV on V: V, majority 0.99 × 3, 0.15 × 2 and minority 0.12 × 2, 0.04 × 3."]}, "run_times": {"relaxation_and_ground_state": ["The learned potential PET-OMat, first guess at the structure, which DFT may not use (10 atoms): 10 s on 4 vCPUs (AMD EPYC).", "r²SCAN+U+rVV10 single point, 6 runs (spin-polarised): from 9 s (10 atoms, 3×3×3 k-mesh, light settings) to 19 s (20 atoms, 16 k-points, light settings) on 4 vCPUs (Intel Xeon), summing to 82 s.", "r²SCAN+U+rVV10 single point (20 atoms, 108 k-points, spin-polarised): 15 s on 16 vCPUs (Intel Xeon).", "r²SCAN+U+rVV10 relaxation (10 atoms, 4×4×4 k-mesh, spin-polarised, 5 steps): 6 s on 16 vCPUs (AMD EPYC).", "r²SCAN+U+rVV10 single point (10 atoms, 3×3×3 k-mesh, light settings): 8 s on 4 vCPUs (Intel Xeon).", "r²SCAN+U+rVV10 single point with band energies, 2 runs (20 atoms, 108 k-points, spin-polarised): 27 s (bands at 3 k-points) and 30 s (bands at 29 k-points) on 16 vCPUs (Intel Xeon).", "Together these used 27 vCPU-minutes."]}}